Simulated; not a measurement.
{"formula": "Ag2ZnSnTe2S2", "space_group": "Fmm2", "property": "lattice thermal conductivity", "of": {"temperature_K": 600}, "method": {"name": "the phonons' Boltzmann equation with three-phonon, four-phonon and isotope scattering but none by electrons, and wave-like tunnelling between branches, on forces from r²SCAN+rVV10", "program": "The DFT code, phono3py 4.13 and FourPhonon 1.3, with our own scripts for the force constants", "known_error": "In our tests near 300 K, some in PBEsol, crystals that were too anharmonic for this method or had imaginary modes came out at 0.3 to 4 times the measured value."}, "notes": ["Te and S are ordered here on sites with like surroundings, over which a real sample may mix them at random. The conductivity is the ordered model's. Scattering by disorder is left out, so the disordered alloy's may be several times lower, above all where it mixes unlike masses.", "The supercells' electrons are smeared by 0.2 eV, which weakens any anomaly that comes from the Fermi surface.", "Wavevectors q are in the reciprocal axes of the conventional cell.", "The values leave out spin–orbit coupling.", "The remaining notes are on the crystal's structure and ground state.", "r²SCAN+rVV10 puts Cu's and Ag's filled d levels too high, so such a compound's gap is typically 0.6 to 1.1 eV too narrow, and can close."], "caution": "Some of these results are doubtful; see the notes after them.", "values": {"conductivity_W_per_m_K": null}, "structure": {"cell": {"a": 8.039, "b": 8.58, "c": 12.425}, "sites": [["Ag", "8b", 0.25, 0.25, 0], ["Zn", "4a", 0, 0, 0.2076], ["Sn", "4a", 0, 0, 0.7222], ["Te", "8c", 0, 0.2347, 0.3451], ["S", "8d", 0.2492, 0, 0.1051]], "relaxed_in": "r²SCAN+rVV10", "starting_structure": "a calculated one from the Open Quantum Materials Database"}, "ground_state": {"method": "r²SCAN+rVV10", "program": "dft", "energy_above_hull_meV_per_atom": 114, "magnetic_order": "none"}, "notes_on_the_results": {"notes": ["The conductivity isn't settled, since in displacements as large as thermal motion's at 600 K the cubic forces are 34.2% of the harmonic ones, and we trust force constants of the lattice at rest only up to 30%. The fitted force constants give no imaginary phonon.", "Its phonons' widths are on average 11.4% of their frequencies, where we trust this perturbation theory only up to 8%. Without four-phonon scattering, whose calculated rates are unsure once they are so high, the mean width would be 5.6%. The solution itself came to 0.52 W/(m K), as a mean over directions. That and the figures below may be far off, and count as no values. In our tests, crystals that were too anharmonic mostly came out at 0.4 to 0.9 times their measured conductivities, but CuI at 4 times. The force constants were fitted to the forces in 178 randomly displaced supercells, without the long-range forces of Born charges, which need a gap.", "By direction, the solution came to 0.70 W/(m K) along a, 0.53 along b and 0.32 along c.", "In r²SCAN+rVV10 the crystal has no gap, or one of under 0.1 eV. Heat that electrons carry, which is most of a good metal's, is left out, and so is their scattering of phonons. In our test, InAs, InSb and black phosphorus, whose calculated gaps are under 0.1 eV, came within 13% of their measured conductivities. Cu, TiC and θ-TaN came within 15% of the lattice's part in published calculations that have that scattering, but W was 4 times as high. Al was about 2 to 3.5 times as high as published even without it. TiN, HfN, TaC and NbC, which were checked for their high values, were 4 to 9 times as high as published lattice parts.", "The heat capacity is 1.53 MJ/(m³ K). In displacements as large as classical thermal motion's, the cubic forces are 34% of the harmonic ones. The strongest bonds set that figure, which says little of a loosely held atom. Over all the modes, most of which carry little heat, the phonons' widths are on average 11.4% of their frequencies, and would be 5.6% without four-phonon scattering. Four-phonon collisions make 44% of the scattering of those that carry the heat.", "Half of the heat is carried by phonons below 33 cm⁻¹, and nine tenths below 87, in a spectrum that reaches 309 and whose widest gap runs from 197 to 235. Half is carried by free paths of over 2.7 nm, in modes that hold 2.4% of the heat capacity. Half is carried by phonons that are faster than 1.4 km/s, and half by those that live longer than 2.0 ps. These medians follow whichever modes still carry the heat, so more scattering can raise them. Those figures are of the mean over directions. In the worst one, half of the heat is carried by modes that hold 0.20% of the heat capacity, and the carriers' velocities have a median component that way of 1.1 km/s, and their lifetimes a median of 4.4 ps. In the best, those are 1.5%, 1.2 km/s and 1.6 ps.", "By frequency, in steps of 20 cm⁻¹ from zero, the shares of the heat are 30, 26, 20, 11, 6, 2 and 2%, with 3% above 140. By branch, counted from the lowest at each wavevector, the first 6 carry 22, 21, 11, 4, 5 and 7%, and the other 18 together 30%.", "These are the 8 modes with the largest shares of the heat on this mesh of 1,260 wavevectors, each with its number of equivalent wavevectors, its frequency, speed and lifetime, and their joint share: branch 1 at q = (1/9, 0, 0), ×2, 5 cm⁻¹, 1.1 km/s, 140 ps, 2.3%; branch 3 at q = (0, 0, 1/5), ×2, 19 cm⁻¹, 3.5 km/s, 11 ps, 2.2%; branch 2 at q = (1/9, 0, 0), ×2, 8 cm⁻¹, 1.9 km/s, 46 ps, 2.1%; branch 1 at q = (1/9, 1/7, 0), ×4, 12 cm⁻¹, 1.7 km/s, 25 ps, 1.9%; branch 1 at q = (1/9, 1/7, 1/5), ×8, 12 cm⁻¹, 1.3 km/s, 23 ps, 1.8%; branch 2 at q = (0, 1/7, 0), ×2, 9 cm⁻¹, 1.8 km/s, 27 ps, 1.4%; branch 2 at q = (0, 1/7, 1/5), ×4, 12 cm⁻¹, 1.4 km/s, 25 ps, 1.4%; branch 1 at q = (2/9, 1/7, 1/5), ×8, 17 cm⁻¹, 1.6 km/s, 12 ps, 1.2%. The modes nearest Γ also stand for the longer waves that the mesh misses, so their shares, and those of the lowest frequencies, depend on the mesh. The four-phonon rates are sampled at random, so the lifetime and share of a mode that is scattered mostly that way can be far off.", "It would be 76% higher without four-phonon scattering, the same with one isotope of each element, and 1% lower by relaxation times, which treat every collision as resisting the flow. Tunnelling between modes gives 29% of it, or 0.15 W/(m K), which is left out of the shares of the heat above. Our own correction for the longest sound waves, which phono3py's mesh samples poorly, gives 7% of the conductivity. In grains of 100 nm, whose walls scatter every phonon, it is 0.48 W/(m K), or 92% as much. Of the heat in those grains, tunnelling aside, half is carried below 39 cm⁻¹ and nine tenths below 90, and the lowest three branches carry 49%. With the bulk crystal's tunnelling, the conductivity within such a grain is 0.65 W/(m K) along a, 0.49 along b and 0.29 along c. Tunnelling isn't calculated again for the mean values without four-phonon scattering, with one isotope of each element and in grains, but is held at 0.15 W/(m K).", "By the fitted force constants, the lowest optical mode at Γ is 28 cm⁻¹, moving the atoms mostly along a, with 29% of its kinetic energy on Ag, 27% on Sn, 22% on Zn and 14% on S; and the lowest mode of the waves that double the cell, at the zone-boundary point q = (1, 0, 0), is 13 cm⁻¹, moving the atoms mostly along a, with 57% of its kinetic energy on Ag and 43% on Te. Under 40 cm⁻¹ the fit can be off by tens of cm⁻¹, and can hide a weak instability.", "At 600 K its phonons are strongly damped. Heat then also shifts their frequencies, which is left out, and can change the value by a third or more.", "In its harmonic spectrum, by frozen waves, a mode at Γ or on the zone's boundary is too soft, beside the calculation's noise, to be sure of its frequency or that it's real."]}, "run_times": {"this_property": ["Drawing of randomly displaced supercells: 2 s on 4 vCPUs (AMD EPYC).", "r²SCAN+rVV10 single point, 182 runs: from 15 s (24 atoms, 36 k-points) to 90 s (40 atoms, 30 k-points) on 16 vCPUs (AMD EPYC), summing to 92 min.", "phono3py and FourPhonon, phonon Boltzmann transport with three-phonon scattering and randomly sampled four-phonon processes, after a fit of force constants to given forces (8 atoms, 1,260 three-phonon q-points): 4.5 min on 16 vCPUs (Intel Xeon).", "Together these used 26 vCPU-hours."]}}